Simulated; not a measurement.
{"series": "A free film of a compound in the phase polar orthorhombic (Pca2₁) with (101) faces, 6 layers of cations thick, at its crystal's own lattice, with 3 × (H2O taken up) on each face of the cell, with 1 × (H⁺ taken off on the polarisation's positive face and H⁺ added on its negative one) in the cell", "what_changes": "the compound", "about": "These values are gathered from the members' own records, and the series may have further members that aren't given here. A pair of members is compared in the methods that have both. The methods disagree on it if two put it in opposite orders, each by more than any stated margin, and it's otherwise too close to tell if one is within that margin. Signs are counted likewise. A percentage is null where the mean size is within the margin. Agreement between methods doesn't show that they're right.", "quantities": [{"quantity": "the mean surface energy of its two faces, against free H2O at 0 K, in J/m²", "methods_and_checks": ["Single points, in VASP unless another code is named, on r²SCAN+rVV10 structures that the learned potential PET-MAD searched, at 0 K with static nuclei. One-shot HSE06 is HSE06's energy and levels on r²SCAN+rVV10's orbitals, without self-consistency. It hasn't been checked against measurements. A search with twice the effort, from another seed, found a lower form, by over 0.02 J/m², in 3 of 34 films with an ending or moved ions that keep their phase. The largest gain was 0.09 J/m², or 8% of their mean surface energy. The records give the forms so found, but a film with no such start may have missed as much."], "members": [{"member": "HfO2", "note": "The bare film that its change counts from is only metastable, 0.08 J/m² over one that has left the phase, in r²SCAN+rVV10.", "r²SCAN+rVV10": -0.093, "r²SCAN": -0.147, "PBEsol": -0.197, "LDA": -0.466, "one-shot HSE06": -0.029, "HSE06": -0.035}, {"member": "ZrO2", "note": "The bare film that its change counts from is only metastable, 0.08 J/m² over one that has left the phase, in r²SCAN+rVV10.", "r²SCAN+rVV10": -0.107, "r²SCAN": -0.152, "PBEsol": -0.188, "LDA": -0.441, "one-shot HSE06": -0.032, "HSE06": -0.038}, {"member": "Hf0.5Zr0.5O2", "note": "The bare film that its change counts from is only metastable, 0.07 J/m² over one that has left the phase, in r²SCAN+rVV10.", "r²SCAN+rVV10": -0.101, "r²SCAN": -0.149, "PBEsol": -0.175, "LDA": -0.446, "one-shot HSE06": -0.032, "HSE06": -0.038}], "agreement": {"margin": 0.02, "all methods": {"on_each_member's_sign": {"agree": 3, "disagree": 0}, "on_each_pair's_order": {"agree": 0, "disagree": 0, "too_close_to_tell": 3}}, "r²SCAN against r²SCAN+rVV10": {"on_each_member's_sign": {"agree": 3, "disagree": 0}, "on_each_pair's_order": {"agree": 0, "disagree": 0, "too_close_to_tell": 3}, "mean_difference": -0.049, "mean_absolute_difference_as_percent_of_the_mean_size": 48.8, "mean_absolute_difference_in_changes_between_members_as_percent_of_their_mean_size": null}, "PBEsol against r²SCAN+rVV10": {"on_each_member's_sign": {"agree": 3, "disagree": 0}, "on_each_pair's_order": {"agree": 0, "disagree": 0, "too_close_to_tell": 3}, "mean_difference": -0.0863, "mean_absolute_difference_as_percent_of_the_mean_size": 86.0, "mean_absolute_difference_in_changes_between_members_as_percent_of_their_mean_size": null}, "LDA against r²SCAN+rVV10": {"on_each_member's_sign": {"agree": 3, "disagree": 0}, "on_each_pair's_order": {"agree": 0, "disagree": 0, "too_close_to_tell": 3}, "mean_difference": -0.351, "mean_absolute_difference_as_percent_of_the_mean_size": 349.5, "mean_absolute_difference_in_changes_between_members_as_percent_of_their_mean_size": null}, "one-shot HSE06 against r²SCAN+rVV10": {"on_each_member's_sign": {"agree": 3, "disagree": 0}, "on_each_pair's_order": {"agree": 0, "disagree": 0, "too_close_to_tell": 3}, "mean_difference": 0.0693, "mean_absolute_difference_as_percent_of_the_mean_size": 69.1, "mean_absolute_difference_in_changes_between_members_as_percent_of_their_mean_size": null}, "HSE06 against r²SCAN+rVV10": {"on_each_member's_sign": {"agree": 3, "disagree": 0}, "on_each_pair's_order": {"agree": 0, "disagree": 0, "too_close_to_tell": 3}, "mean_difference": 0.0633, "mean_absolute_difference_as_percent_of_the_mean_size": 63.1, "mean_absolute_difference_in_changes_between_members_as_percent_of_their_mean_size": null}}}, {"quantity": "the film's energy over the compound's usual crystal, against free H2O at 0 K, in meV per cation", "methods_and_checks": ["Single points, in VASP unless another code is named, on r²SCAN+rVV10 structures that the learned potential PET-MAD searched, at 0 K with static nuclei. One-shot HSE06 is HSE06's energy and levels on r²SCAN+rVV10's orbitals, without self-consistency. It hasn't been checked against measurements. A search with twice the effort, from another seed, found a lower form, by over 0.02 J/m², in 3 of 34 films with an ending or moved ions that keep their phase. The largest gain was 0.09 J/m², or 8% of their mean surface energy. The records give the forms so found, but a film with no such start may have missed as much."], "members": [{"member": "HfO2", "note": "The bare film that its change counts from is only metastable, 0.08 J/m² over one that has left the phase, in r²SCAN+rVV10.", "r²SCAN+rVV10": 9.4, "r²SCAN": 6.1, "PBEsol": -14.7, "LDA": -127.7, "one-shot HSE06": 60.9, "HSE06": 59.2}, {"member": "ZrO2", "note": "The bare film that its change counts from is only metastable, 0.08 J/m² over one that has left the phase, in r²SCAN+rVV10.", "r²SCAN+rVV10": -6.5, "r²SCAN": -8.7, "PBEsol": -20.4, "LDA": -130.0, "one-shot HSE06": 49.9, "HSE06": 48.0}, {"member": "Hf0.5Zr0.5O2", "note": "The bare film that its change counts from is only metastable, 0.07 J/m² over one that has left the phase, in r²SCAN+rVV10.", "r²SCAN+rVV10": 0.1, "r²SCAN": -2.4, "PBEsol": -11.9, "LDA": -127.3, "one-shot HSE06": 54.0, "HSE06": 51.9}], "agreement": {"margin": 3.0, "all methods": {"on_each_member's_sign": {"agree": 0, "disagree": 3}, "on_each_pair's_order": {"agree": 0, "disagree": 0, "too_close_to_tell": 3}}, "r²SCAN against r²SCAN+rVV10": {"on_each_member's_sign": {"agree": 2, "disagree": 0, "too_close_to_tell": 1}, "on_each_pair's_order": {"agree": 3, "disagree": 0}, "mean_difference": -2.67, "mean_absolute_difference_as_percent_of_the_mean_size": 50.0, "mean_absolute_difference_in_changes_between_members_as_percent_of_their_mean_size": 6.9}, "PBEsol against r²SCAN+rVV10": {"on_each_member's_sign": {"agree": 1, "disagree": 1, "too_close_to_tell": 1}, "on_each_pair's_order": {"agree": 2, "disagree": 0, "too_close_to_tell": 1}, "mean_difference": -16.7, "mean_absolute_difference_as_percent_of_the_mean_size": 312.5, "mean_absolute_difference_in_changes_between_members_as_percent_of_their_mean_size": 76.1}, "LDA against r²SCAN+rVV10": {"on_each_member's_sign": {"agree": 1, "disagree": 1, "too_close_to_tell": 1}, "on_each_pair's_order": {"agree": 0, "disagree": 0, "too_close_to_tell": 3}, "mean_difference": -129.0, "mean_absolute_difference_as_percent_of_the_mean_size": 2425.0, "mean_absolute_difference_in_changes_between_members_as_percent_of_their_mean_size": 85.5}, "one-shot HSE06 against r²SCAN+rVV10": {"on_each_member's_sign": {"agree": 1, "disagree": 1, "too_close_to_tell": 1}, "on_each_pair's_order": {"agree": 3, "disagree": 0}, "mean_difference": 53.9, "mean_absolute_difference_as_percent_of_the_mean_size": 1011.3, "mean_absolute_difference_in_changes_between_members_as_percent_of_their_mean_size": 30.8}, "HSE06 against r²SCAN+rVV10": {"on_each_member's_sign": {"agree": 1, "disagree": 1, "too_close_to_tell": 1}, "on_each_pair's_order": {"agree": 3, "disagree": 0}, "mean_difference": 52.0, "mean_absolute_difference_as_percent_of_the_mean_size": 975.6, "mean_absolute_difference_in_changes_between_members_as_percent_of_their_mean_size": 29.6}}}, {"quantity": "the film's gap, in eV", "methods_and_checks": ["Single points, in VASP unless another code is named, on r²SCAN+rVV10 structures that the learned potential PET-MAD searched, at 0 K with static nuclei. One-shot HSE06 is HSE06's energy and levels on r²SCAN+rVV10's orbitals, without self-consistency. The crystals' ionisation energies in HSE06, one-shot or self-consistent, against 9 from photoemission on oxides and GaN: 7% off on average (our mark is 10%), and 3 are too large in size; the changes between them are 71% off (mark 50%), and 24 of 27 go the right way. This missed our marks. A search with twice the effort, from another seed, found a lower form, by over 0.02 J/m², in 3 of 34 films with an ending or moved ions that keep their phase. The largest gain was 0.09 J/m², or 8% of their mean surface energy. The records give the forms so found, but a film with no such start may have missed as much. With hydrogen on the faces, the levels depend on which of several nearly tied arrangements is lowest. In 33 of our first 94 watered films with several forms, those within 0.1 eV of each other differed by over 0.5 eV in the vacuum's step, and by up to 1.9 eV, or 30% of an ionisation energy. One-shot gaps are wider than self-consistent ones by 10% in TiO2, 32% in CeO2, and within 5% of them in our other compounds that had both."], "members": [{"member": "HfO2", "note": "The bare film that its change counts from is only metastable, 0.08 J/m² over one that has left the phase, in r²SCAN+rVV10.", "r²SCAN+rVV10": 4.55, "one-shot HSE06": 5.32, "HSE06": 5.24}, {"member": "ZrO2", "note": "The bare film that its change counts from is only metastable, 0.08 J/m² over one that has left the phase, in r²SCAN+rVV10.", "r²SCAN+rVV10": 4.48, "one-shot HSE06": 5.41, "HSE06": 5.31}, {"member": "Hf0.5Zr0.5O2", "note": "The bare film that its change counts from is only metastable, 0.07 J/m² over one that has left the phase, in r²SCAN+rVV10.", "r²SCAN+rVV10": 4.56, "one-shot HSE06": 5.57, "HSE06": 5.37}], "agreement": {"margin": 0.05, "all methods": {"on_each_member's_sign": {"agree": 3, "disagree": 0}, "on_each_pair's_order": {"agree": 1, "disagree": 1, "too_close_to_tell": 1}}, "one-shot HSE06 against r²SCAN+rVV10": {"on_each_member's_sign": {"agree": 3, "disagree": 0}, "on_each_pair's_order": {"agree": 1, "disagree": 1, "too_close_to_tell": 1}, "mean_difference": 0.903, "mean_absolute_difference_as_percent_of_the_mean_size": 19.9, "mean_absolute_difference_in_changes_between_members_as_percent_of_their_mean_size": 300.0}, "HSE06 against r²SCAN+rVV10": {"on_each_member's_sign": {"agree": 3, "disagree": 0}, "on_each_pair's_order": {"agree": 1, "disagree": 1, "too_close_to_tell": 1}, "mean_difference": 0.777, "mean_absolute_difference_as_percent_of_the_mean_size": 17.1, "mean_absolute_difference_in_changes_between_members_as_percent_of_their_mean_size": 175.0}}}, {"quantity": "the crystal's ionisation energy through the film's faces, as their mean, in eV", "methods_and_checks": ["Single points, in VASP unless another code is named, on r²SCAN+rVV10 structures that the learned potential PET-MAD searched, at 0 K with static nuclei. One-shot HSE06 is HSE06's energy and levels on r²SCAN+rVV10's orbitals, without self-consistency. The crystals' ionisation energies in HSE06, one-shot or self-consistent, against 9 from photoemission on oxides and GaN: 7% off on average (our mark is 10%), and 3 are too large in size; the changes between them are 71% off (mark 50%), and 24 of 27 go the right way. This missed our marks. A search with twice the effort, from another seed, found a lower form, by over 0.02 J/m², in 3 of 34 films with an ending or moved ions that keep their phase. The largest gain was 0.09 J/m², or 8% of their mean surface energy. The records give the forms so found, but a film with no such start may have missed as much. With hydrogen on the faces, the levels depend on which of several nearly tied arrangements is lowest. In 33 of our first 94 watered films with several forms, those within 0.1 eV of each other differed by over 0.5 eV in the vacuum's step, and by up to 1.9 eV, or 30% of an ionisation energy. One-shot gaps are wider than self-consistent ones by 10% in TiO2, 32% in CeO2, and within 5% of them in our other compounds that had both."], "members": [{"member": "HfO2", "note": "The bare film that its change counts from is only metastable, 0.08 J/m² over one that has left the phase, in r²SCAN+rVV10.", "r²SCAN+rVV10": 5.48, "one-shot HSE06": 6.23, "HSE06": 6.19}, {"member": "ZrO2", "note": "The bare film that its change counts from is only metastable, 0.08 J/m² over one that has left the phase, in r²SCAN+rVV10.", "r²SCAN+rVV10": 5.61, "one-shot HSE06": 6.36, "HSE06": 6.31}, {"member": "Hf0.5Zr0.5O2", "note": "The bare film that its change counts from is only metastable, 0.07 J/m² over one that has left the phase, in r²SCAN+rVV10.", "r²SCAN+rVV10": 6.17, "one-shot HSE06": 6.92, "HSE06": 6.9}], "agreement": {"margin": 0.05, "all methods": {"on_each_member's_sign": {"agree": 3, "disagree": 0}, "on_each_pair's_order": {"agree": 3, "disagree": 0}}, "one-shot HSE06 against r²SCAN+rVV10": {"on_each_member's_sign": {"agree": 3, "disagree": 0}, "on_each_pair's_order": {"agree": 3, "disagree": 0}, "mean_difference": 0.75, "mean_absolute_difference_as_percent_of_the_mean_size": 13.0, "mean_absolute_difference_in_changes_between_members_as_percent_of_their_mean_size": 0.0}, "HSE06 against r²SCAN+rVV10": {"on_each_member's_sign": {"agree": 3, "disagree": 0}, "on_each_pair's_order": {"agree": 3, "disagree": 0}, "mean_difference": 0.713, "mean_absolute_difference_as_percent_of_the_mean_size": 12.4, "mean_absolute_difference_in_changes_between_members_as_percent_of_their_mean_size": 4.3}}}, {"quantity": "the energy of the change from the bare film, against free H2O at 0 K, in eV for the whole cell", "methods_and_checks": ["Single points, in VASP unless another code is named, on r²SCAN+rVV10 structures that the learned potential PET-MAD searched, at 0 K with static nuclei. One-shot HSE06 is HSE06's energy and levels on r²SCAN+rVV10's orbitals, without self-consistency. It hasn't been checked against measurements. A search with twice the effort, from another seed, found a lower form, by over 0.02 J/m², in 3 of 34 films with an ending or moved ions that keep their phase. The largest gain was 0.09 J/m², or 8% of their mean surface energy. The records give the forms so found, but a film with no such start may have missed as much."], "members": [{"member": "HfO2", "note": "The bare film that its change counts from is only metastable, 0.08 J/m² over one that has left the phase, in r²SCAN+rVV10.", "r²SCAN+rVV10": -11.073, "r²SCAN": -10.132, "PBEsol": -9.757, "LDA": -12.082, "one-shot HSE06": -8.913, "HSE06": -8.908}, {"member": "ZrO2", "note": "The bare film that its change counts from is only metastable, 0.08 J/m² over one that has left the phase, in r²SCAN+rVV10.", "r²SCAN+rVV10": -10.001, "r²SCAN": -9.109, "PBEsol": -8.741, "LDA": -10.933, "one-shot HSE06": -7.978, "HSE06": -7.99}, {"member": "Hf0.5Zr0.5O2", "note": "The bare film that its change counts from is only metastable, 0.07 J/m² over one that has left the phase, in r²SCAN+rVV10.", "r²SCAN+rVV10": -10.315, "r²SCAN": -9.248, "PBEsol": -9.06, "LDA": -11.691, "one-shot HSE06": -7.985, "HSE06": -7.996}], "agreement": {"margin": 0.03, "all methods": {"on_each_member's_sign": {"agree": 3, "disagree": 0}, "on_each_pair's_order": {"agree": 2, "disagree": 0, "too_close_to_tell": 1}}, "r²SCAN against r²SCAN+rVV10": {"on_each_member's_sign": {"agree": 3, "disagree": 0}, "on_each_pair's_order": {"agree": 3, "disagree": 0}, "mean_difference": 0.967, "mean_absolute_difference_as_percent_of_the_mean_size": 9.2, "mean_absolute_difference_in_changes_between_members_as_percent_of_their_mean_size": 16.3}, "PBEsol against r²SCAN+rVV10": {"on_each_member's_sign": {"agree": 3, "disagree": 0}, "on_each_pair's_order": {"agree": 3, "disagree": 0}, "mean_difference": 1.28, "mean_absolute_difference_as_percent_of_the_mean_size": 12.2, "mean_absolute_difference_in_changes_between_members_as_percent_of_their_mean_size": 5.7}, "LDA against r²SCAN+rVV10": {"on_each_member's_sign": {"agree": 3, "disagree": 0}, "on_each_pair's_order": {"agree": 3, "disagree": 0}, "mean_difference": -1.11, "mean_absolute_difference_as_percent_of_the_mean_size": 10.6, "mean_absolute_difference_in_changes_between_members_as_percent_of_their_mean_size": 41.4}, "one-shot HSE06 against r²SCAN+rVV10": {"on_each_member's_sign": {"agree": 3, "disagree": 0}, "on_each_pair's_order": {"agree": 2, "disagree": 0, "too_close_to_tell": 1}, "mean_difference": 2.17, "mean_absolute_difference_as_percent_of_the_mean_size": 20.7, "mean_absolute_difference_in_changes_between_members_as_percent_of_their_mean_size": 28.6}, "HSE06 against r²SCAN+rVV10": {"on_each_member's_sign": {"agree": 3, "disagree": 0}, "on_each_pair's_order": {"agree": 2, "disagree": 0, "too_close_to_tell": 1}, "mean_difference": 2.16, "mean_absolute_difference_as_percent_of_the_mean_size": 20.7, "mean_absolute_difference_in_changes_between_members_as_percent_of_their_mean_size": 28.7}}}, {"quantity": "the mean surface stress, in N/m", "methods_and_checks": ["Single points, in VASP unless another code is named, on r²SCAN+rVV10 structures that the learned potential PET-MAD searched, at 0 K with static nuclei. One-shot HSE06 is HSE06's energy and levels on r²SCAN+rVV10's orbitals, without self-consistency. It hasn't been checked against measurements. A search with twice the effort, from another seed, found a lower form, by over 0.02 J/m², in 3 of 34 films with an ending or moved ions that keep their phase. The largest gain was 0.09 J/m², or 8% of their mean surface energy. The records give the forms so found, but a film with no such start may have missed as much."], "members": [{"member": "HfO2", "note": "The bare film that its change counts from is only metastable, 0.08 J/m² over one that has left the phase, in r²SCAN+rVV10.", "r²SCAN+rVV10": 0.73}, {"member": "ZrO2", "note": "The bare film that its change counts from is only metastable, 0.08 J/m² over one that has left the phase, in r²SCAN+rVV10.", "r²SCAN+rVV10": 0.86}, {"member": "Hf0.5Zr0.5O2", "note": "The bare film that its change counts from is only metastable, 0.07 J/m² over one that has left the phase, in r²SCAN+rVV10.", "r²SCAN+rVV10": 0.03}]}, {"quantity": "the vacuum's level beside the polarisation's negative face, over that beside its positive one, in eV", "methods_and_checks": ["Single points, in VASP unless another code is named, on r²SCAN+rVV10 structures that the learned potential PET-MAD searched, at 0 K with static nuclei. One-shot HSE06 is HSE06's energy and levels on r²SCAN+rVV10's orbitals, without self-consistency. It hasn't been checked against measurements. A search with twice the effort, from another seed, found a lower form, by over 0.02 J/m², in 3 of 34 films with an ending or moved ions that keep their phase. The largest gain was 0.09 J/m², or 8% of their mean surface energy. The records give the forms so found, but a film with no such start may have missed as much. With hydrogen on the faces, the levels depend on which of several nearly tied arrangements is lowest. In 33 of our first 94 watered films with several forms, those within 0.1 eV of each other differed by over 0.5 eV in the vacuum's step, and by up to 1.9 eV, or 30% of an ionisation energy."], "members": [{"member": "HfO2", "note": "The bare film that its change counts from is only metastable, 0.08 J/m² over one that has left the phase, in r²SCAN+rVV10.", "r²SCAN+rVV10": 0.19, "r²SCAN": 0.19, "PBEsol": 0.21, "LDA": 0.24}, {"member": "ZrO2", "note": "The bare film that its change counts from is only metastable, 0.08 J/m² over one that has left the phase, in r²SCAN+rVV10.", "r²SCAN+rVV10": 0.33, "r²SCAN": 0.33, "PBEsol": 0.34, "LDA": 0.37}, {"member": "Hf0.5Zr0.5O2", "note": "The bare film that its change counts from is only metastable, 0.07 J/m² over one that has left the phase, in r²SCAN+rVV10.", "r²SCAN+rVV10": -1.25, "r²SCAN": -1.26, "PBEsol": -1.13, "LDA": -1.07}], "agreement": {"margin": 0.05, "all methods": {"on_each_member's_sign": {"agree": 3, "disagree": 0}, "on_each_pair's_order": {"agree": 3, "disagree": 0}}, "r²SCAN against r²SCAN+rVV10": {"on_each_member's_sign": {"agree": 3, "disagree": 0}, "on_each_pair's_order": {"agree": 3, "disagree": 0}, "mean_difference": -0.00333, "mean_absolute_difference_as_percent_of_the_mean_size": 0.6, "mean_absolute_difference_in_changes_between_members_as_percent_of_their_mean_size": 0.6}, "PBEsol against r²SCAN+rVV10": {"on_each_member's_sign": {"agree": 3, "disagree": 0}, "on_each_pair's_order": {"agree": 3, "disagree": 0}, "mean_difference": 0.05, "mean_absolute_difference_as_percent_of_the_mean_size": 8.5, "mean_absolute_difference_in_changes_between_members_as_percent_of_their_mean_size": 7.0}, "LDA against r²SCAN+rVV10": {"on_each_member's_sign": {"agree": 3, "disagree": 0}, "on_each_pair's_order": {"agree": 3, "disagree": 0}, "mean_difference": 0.09, "mean_absolute_difference_as_percent_of_the_mean_size": 15.3, "mean_absolute_difference_in_changes_between_members_as_percent_of_their_mean_size": 8.9}}}, {"quantity": "the polar shift in the film's middle, as a percentage of the crystal's", "methods_and_checks": ["Single points, in VASP unless another code is named, on r²SCAN+rVV10 structures that the learned potential PET-MAD searched, at 0 K with static nuclei. One-shot HSE06 is HSE06's energy and levels on r²SCAN+rVV10's orbitals, without self-consistency. It hasn't been checked against measurements. A search with twice the effort, from another seed, found a lower form, by over 0.02 J/m², in 3 of 34 films with an ending or moved ions that keep their phase. The largest gain was 0.09 J/m², or 8% of their mean surface energy. The records give the forms so found, but a film with no such start may have missed as much. With hydrogen on the faces, the levels depend on which of several nearly tied arrangements is lowest. In 33 of our first 94 watered films with several forms, those within 0.1 eV of each other differed by over 0.5 eV in the vacuum's step, and by up to 1.9 eV, or 30% of an ionisation energy."], "members": [{"member": "HfO2", "note": "The bare film that its change counts from is only metastable, 0.08 J/m² over one that has left the phase, in r²SCAN+rVV10.", "r²SCAN+rVV10": 106.0}, {"member": "ZrO2", "note": "The bare film that its change counts from is only metastable, 0.08 J/m² over one that has left the phase, in r²SCAN+rVV10.", "r²SCAN+rVV10": 108.0}, {"member": "Hf0.5Zr0.5O2", "note": "The bare film that its change counts from is only metastable, 0.07 J/m² over one that has left the phase, in r²SCAN+rVV10.", "r²SCAN+rVV10": 105.0}]}]}